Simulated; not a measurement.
{"formula": "Cs2RbLaCl6", "space_group": "C2/m", "property": "orbital make-up of the electronic states", "method": {"name": "r²SCAN+rVV10, with Löwdin's projections of the states", "program": "our DFT code", "known_error": "In our tests on 61 crystals, our DFT code and VASP agreed within 0.05 eV on a centre and 1 point on a share nine times in ten, but another choice of orbitals often changes a share by 10 to 60% of itself, and typically moves a centre by 0.1 eV, or by 0.3 for an early metal's d and 0.7 for a metal's p."}, "notes": ["Our DFT code projects the states on free atoms' orbitals, made orthogonal by Löwdin's method, and our own script averages over energy, so counts and shares are approximate.", "A shell's centre is the mean energy of the middle 80% of its filled states, over all its element's atoms, and its marks are the means around their 10% and 90% points. Its count includes its share of the bonds, so a formally empty shell has one too.", "Energies are from the valence-band top, and states are counted down to −12 eV, or −17 for Cs 5p, Rb 4p, La 5d and Cl 3p. A shell may have gaps between its marks, so its centre is a mean and needn't be a level. Weight in a distant band can pull a mark far out, and the centre too.", "The shares of the highest filled and the lowest empty state are means over any states that are degenerate with them. Those within 0.3 eV can differ, since a flatter band nearby can outweigh that state.", "The rest of the states lies in shells that aren't named, such as most elements' outer s, or in no orbital, as between the atoms. Most metals' empty p shells aren't projected on, so their neighbours' counts and shares take in part of that weight.", "The empty d shell of Cs isn't projected on, so the other atoms' shares take in part of that weight.", "The d shell of La is wide enough to take in part of the neighbours' states, so its weight in the filled states can be too high.", "The f shell of La is empty in the free atom, so its count is mixed in from other states, and its weight in the filled states depends much on the projection.", "r²SCAN puts the empty f levels of La too low, so their share of the lowest empty states can be too high.", "These states are calculated without spin–orbit coupling, which would split Cs 5p and Rb 4p.", "The remaining notes are on the crystal's structure and ground state.", "The gap of a halide in r²SCAN+rVV10 is typically 25 to 35% too narrow, by our tests."], "structure": {"cell": {"a": 13.578, "b": 7.851, "c": 8.383, "beta": 122.95}, "sites": [["Cs", "4i", 0.2411, 0, 0.7345], ["Rb", "2a", 0, 0, 0], ["La", "2d", 0, 0.5, 0.5], ["Cl", "4i", 0.274, 0, 0.1739], ["Cl", "8j", 0.0643, 0.2533, 0.3362]], "relaxed_in": "r²SCAN+rVV10", "starting_structure": "a calculated one from the Alexandria database"}, "values": {"filled_shells": {"Cs 5p": {"electrons_per_atom": 6.0, "centre_eV": -5.8, "lower_mark_eV": -5.9, "upper_mark_eV": -5.8}, "Rb 4p": {"electrons_per_atom": 6.0, "centre_eV": -8.01, "lower_mark_eV": -8.0, "upper_mark_eV": -8.0}, "La 5d": {"electrons_per_atom": 1.6, "centre_eV": null, "lower_mark_eV": null, "upper_mark_eV": -0.9}, "La 4f": {"electrons_per_atom": 0.2, "centre_eV": -0.39, "lower_mark_eV": -0.6, "upper_mark_eV": -0.2}, "Cl 3p": {"electrons_per_atom": 5.6, "centre_eV": -0.63, "lower_mark_eV": -1.3, "upper_mark_eV": -0.1}}, "shares_within_0.3_eV_of_the_valence_band_top_percent": {"Cl 3p": 97, "La 4f": 1, "the rest": 2}, "shares_within_0.3_eV_of_the_conduction_band_bottom_percent": {"La 4f": 97, "Cl 3p": 1, "the rest": 2}, "shares_of_the_highest_filled_state_percent": {"Cl 3p": 98, "the rest": 2}, "shares_of_the_lowest_empty_state_percent": {"La 4f": 98, "the rest": 2}}, "ground_state": {"method": "r²SCAN+rVV10", "program": "our DFT code", "energy_above_hull_meV_per_atom": 45, "magnetic_order": "none"}, "notes_on_the_results": {"notes": ["Part of La 5d lies far down, among the s bands, which pull its lower mark down to −12.9 eV, and can pull its centre too, which comes out at −2.77 eV, so neither is given as a value.", "The highest energy at which Cs 5p holds most of the states is −5.71 eV, and the next band begins 4.05 eV above that. The highest energy at which Rb 4p holds most of the states is −7.96 eV, and the next band begins 2.00 eV above that."]}, "run_times": {"this_property": ["Our DFT code, r²SCAN+rVV10 single point with density of states (10 atoms, 5×5×5 k-mesh, 10×10×10 k-mesh for the density of states): 69 s on 16 vCPUs (Intel Xeon)."]}}